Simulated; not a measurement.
{"formula": "Ti5PtZn2", "space_group": "I4/mmm", "property": "orbital make-up of the electronic states", "method": {"name": "r²SCAN, with Löwdin's projections of the states", "program": "our DFT code", "known_error": "In our tests on 61 crystals, our DFT code and VASP agreed within 0.05 eV on a centre and 1 point on a share nine times in ten, but another choice of orbitals often changes a share by 10 to 60% of itself, and typically moves a centre by 0.1 eV, or by 0.3 for an early metal's d and 0.7 for a metal's p."}, "notes": ["Our DFT code projects the states on free atoms' orbitals, made orthogonal by Löwdin's method, and our own script averages over energy, so counts and shares are approximate.", "A shell's centre is the mean energy of the middle 80% of its filled states, over all its element's atoms, and its marks are the means around their 10% and 90% points. Its count includes its share of the bonds, so a formally empty shell has one too.", "In our tests against measurement (in arXiv:1505.05245 and arXiv:2007.11150), r²SCAN put the d states of Zn and Cd 1.6 to 3.2 eV too high.", "Energies are from the Fermi level, and states are counted down to −12 eV, or −17 for Ti 3d and Zn 3d. A shell may have gaps between its marks, so its centre is a mean and needn't be a level. Weight in a distant band can pull a mark far out, and the centre too.", "Densities of states are of both spins, and are converged to about 5%, except beside narrow peaks and in dips. Those at the Fermi level are averaged over about 0.1 eV, so beside a steep edge they take in its tail.", "The rest of the states lies in shells that aren't named, such as most elements' outer s, or in no orbital, as between the atoms. Most metals' empty p shells aren't projected on, so their neighbours' counts and shares take in part of that weight.", "These states are calculated without spin–orbit coupling, which would split Pt 5d.", "The remaining notes are on the crystal's structure and ground state.", "r²SCAN can give a metal moments that are too large, or that the real one lacks, and can choose the wrong order."], "structure": {"cell": {"a": 3.876, "c": 16.814}, "sites": [["Ti", "2a", 0, 0, 0], ["Ti", "8g", 0, 0.5, 0.1302], ["Pt", "2b", 0, 0, 0.5], ["Zn", "4e", 0, 0, 0.2511]], "relaxed_in": "r²SCAN", "starting_structure": "a calculated one from the Alexandria database"}, "values": {"filled_shells": {"Ti 3d": {"electrons_per_atom": 3.0, "centre_eV": -1.47, "lower_mark_eV": -4.1, "upper_mark_eV": -0.3}, "Pt 5d": {"electrons_per_atom": 8.9, "centre_eV": -3.94, "lower_mark_eV": -4.5, "upper_mark_eV": -2.5}, "Zn 3d": {"electrons_per_atom": 9.9, "centre_eV": -7.25, "lower_mark_eV": -7.6, "upper_mark_eV": -6.9}}, "states_at_the_fermi_level_per_eV_per_atom": 0.85, "mean_states_per_eV_per_atom_in_ranges_from_the_fermi_level": {"−1.5 to 0 eV": 1.02, "−0.3 to 0 eV": 0.88, "0 to 0.3 eV": 0.7, "0 to 1.5 eV": 0.92}, "shares_at_the_fermi_level_percent": {"Ti 3d": 78, "Pt 5d": 4, "Zn 3d": 1, "the rest": 17}, "states_at_the_fermi_level_per_eV_per_atom_of_its_element": {"Ti 3d": 1.06, "Pt 5d": 0.26, "Zn 3d": 0.021}}, "ground_state": {"method": "r²SCAN", "program": "our DFT code", "energy_above_hull_meV_per_atom": 94, "magnetic_order": "antiferromagnetic"}, "notes_on_the_results": {"notes": ["Within 1.5 eV of the Fermi level the density of states, per eV and atom and averaged over about 0.1 eV, is highest (1.23) at −0.50 eV. Within 1.5 eV of the Fermi level it is lowest (0.62) at +0.25 eV."]}, "run_times": {"this_property": ["Our DFT code, r²SCAN single point with density of states (8 atoms, 10×10×10 k-mesh, 17×17×17 k-mesh for the density of states, spin-polarised): 3.3 min on 16 vCPUs (Intel Xeon)."]}}